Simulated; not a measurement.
{"step": "Rh(C2H4)(PF3)2* → Rh(PF3)2* + C2H4*", "face": "RhAl(110)", "about": "Part of a network of reactions for the thermal atomic layer deposition of RhAl on itself. The slab was cut from the crystal at rev-vdW-DF2's lattice (a = 2.990 Å), and is 6.4 Å thick, with its lowest 50% of atoms held and Al and Rh outermost. In rev-vdW-DF2 it had the lowest surface energy of 8 endings of 5 low-index faces that aren't polar, each in its smallest cell, at chemical potentials midway between those of the film's equilibria with its two neighbouring solids. In rev-vdW-DF2's tests of this slab with Cl, CO and an adatom, a finer k-mesh than the energies' moved an energy of adsorption by up to 0.04 eV (2.3%), a wider cell (where the site was the same) by 0.009 eV (0.5%), and more held layers by 0.06 eV (3.7%), where the percentages are of those energies' mean size.", "method": "Plane-wave PAW DFT in our DFT code. rev-vdW-DF2 made the structures and vibrations, from starts that learned potentials proposed, and r²SCAN+rVV10, optB88-vdW and RPBE are single points on those structures. optB88-vdW is close kin to rev-vdW-DF2, so their agreement shows little, and RPBE has no dispersion, so it binds large fragments too weakly. A star marks what is adsorbed. Each fragment is alone in its cell on a clean face, where a film that grows is crowded and rough. Energies are electronic, with no zero-point energy unless they say so. The slab is Al56Rh56, with its lowest 56 atoms held, in a cell of 1.77 nm² by 25 Å, with a dipole correction. Its k-mesh is 2×2 shifted for structures and 2×2 shifted for energies, which are extrapolated from a Gaussian smearing of 0.2 eV. Each energy had a search for lower electronic states. rev-vdW-DF2's also tested for a magnet, and the other methods have spin only where it found one. Wavenumbers are with the slab held still, so by the reduced mass the stretch of a bond to one of its atoms is too low, by up to about half where that atom is much the lighter. Reactants and products are each at their lowest found, and apart, from runs that aren't among those timed here. Atoms count as bonded within 1.22 times the sum of their covalent radii plus 0.1 Å, and hollows of different stacking aren't told apart.", "search": "The learned potential PET-MAD began 32 scans, and refined the lowest, which it also tried at 24 other places. Another learned potential climbed from 32 copies of the lowest tops. DFT tried 2 of the lowest paths, and a lower one may exist. Moves between sites and conformers are taken to be faster than the step. One calculator jumped between all these structures, which is the likely cause of any warning on its trajectory's energy.", "known_errors": ["Against 15 barriers of small molecules on Ru, Rh, Ir and NiAl, derived from measurements (three are those of functionals that match molecular beams, one of them RPBE), the mean absolute error was 0.41 eV (46% of the mean size) in rev-vdW-DF2, 0.50 (55%) in r²SCAN+rVV10, 0.35 (39%) in optB88-vdW and 0.16 (18%) in RPBE. On average rev-vdW-DF2 put the 7 from the gas 0.56 eV (77%) too low, the 5 splittings on the surface 0.29 eV (31%) too low and the 3 recombinations 0.28 eV (22%) too high. In rev-vdW-DF2, 29 differences between them of over 0.2 eV (0.87 on average) were 58% off, and 86% had the right sign. So rev-vdW-DF2 missed our pass mark (0.2 eV and 25%, with differences under 50% off and 85% right in sign). RPBE met it. Trends between faces are barely tested. No measured case had a halogen, a precursor or a large ligand, or was on Mo or a silicide.", "In all 26 whole reactions that were checked against tabulated enthalpies (of metal halides, carbonyls and RuO₄), all four methods put the way from the gaseous precursor to the film too far uphill, by a mean 1.6 to 1.9 eV a molecule (47% to 57% of the mean size). Their spread doesn't show this error, and how it's shared among the steps is unknown.", "A random 162 steps were searched again on PET-MAD alone, about three times as hard and from another seed. In rev-vdW-DF2 its top was over 0.1 eV lower (about 14% of a typical barrier) in 24, and that much higher in 11. Only 10 of the lower ones were converged saddles that lead to the products, and those were at most 0.5 eV lower.", "As a test of the program alone, VASP made r²SCAN+rVV10 single points on the same structures for 1099 steps of smaller fragments without spin. Its barriers differed from our DFT code's by a mean 0.004 eV (0.6% of their mean size), and by at most 0.03."], "outcome": "In DFT a rough band between a minimum of the reactants and one of the products showed no saddle above both, so the top is the highest minimum on it.", "top_above_the_reactants_eV": {"rev-vdW-DF2": 0.24, "r²SCAN+rVV10": 0.32, "optB88-vdW": 0.14, "RPBE": -0.05, "range": "0.37 eV, 197% of their mean size (0.18 eV without RPBE)"}, "reaction_energy_eV": {"rev-vdW-DF2": -0.58, "r²SCAN+rVV10": -0.62, "optB88-vdW": -0.54, "RPBE": -0.65, "range": "0.11 eV, 18% of their mean size (0.08 eV without RPBE)", "signs": "agree"}, "rates": {"about": "By transition-state theory, at kT/h over the highest in free energy of the top and the two sides, with no tunnelling, diffusion or count of equivalent paths. Where two fragments meet, a constant is per site, and is to be multiplied by both coverages. The adsorbate's atoms vibrate harmonically on a rigid slab, with imaginary modes and those under 50 cm⁻¹ raised to that, which understates the entropy of what is loosely bound.", "°C": [200, 300, 400], "forward": {"rev-vdW-DF2_zero_point_change_to_the_top_eV": -0.05, "rev-vdW-DF2_prefactor_over_the_top_at_300_°C_per_s": "8.6e+14", "log10_rate_constant_per_s": {"rev-vdW-DF2": [12.7, 13.1, 13.1], "r²SCAN+rVV10": [11.9, 12.5, 13.0], "optB88-vdW": [13.0, 13.1, 13.1], "RPBE": [13.0, 13.1, 13.1], "range": [1.1, 0.6, 0.1], "range_without_RPBE": [1.1, 0.6, 0.1]}}, "backward": {"rev-vdW-DF2_zero_point_change_to_the_top_eV": -0.04, "rev-vdW-DF2_prefactor_over_the_top_at_300_°C_per_s": "5.1e+14", "log10_rate_constant_per_s": {"rev-vdW-DF2": [6.2, 7.7, 8.5], "r²SCAN+rVV10": [5.1, 6.9, 8.2], "optB88-vdW": [7.0, 8.1, 8.9], "RPBE": [5.9, 7.2, 8.1], "range": [1.9, 1.2, 0.8], "range_without_RPBE": [1.9, 1.2, 0.7]}}}, "in_rev-vdW-DF2": {"apart": {"Rh(C2H4)(PF3)2*": "Rh to 2 Al and 2 Rh; P to 1 Rh", "Rh(PF3)2*": "Rh to 2 Al and 2 Rh", "C2H4*": "C to 1 Rh (×2)"}, "along_the_path": {"before": {"eV_against_the_top_on_the_structures_mesh": -0.21, "parting_Rh1–C2_Å": 2.35, "bonded": "Rh to 2 Al and 2 Rh; P to 1 Rh"}, "top": {"eV_against_the_top_on_the_structures_mesh": 0.0, "parting_Rh1–C2_Å": 3.75, "bonded": "Rh to 2 Al and 2 Rh"}, "after": {"eV_against_the_top_on_the_structures_mesh": 0.0, "parting_Rh1–C2_Å": 3.75, "bonded": "Rh to 2 Al and 2 Rh"}}, "at_the_top": {"bonds_to_the_slab_Å": {"Rh1–Al(s)": [2.4, 2.44], "Rh1–Rh(s)": [2.85, 2.85]}, "own_bonds_Å": {"C2–C5": 1.33, "Rh1–P9": 2.2, "F8–P9": 1.59, "P9–F10": 1.59, "P9–F11": 1.59, "Rh1–P13": 2.2, "F12–P13": 1.59, "P13–F14": 1.59, "P13–F15": 1.59}, "bader_charge_e": -0.96, "bader_charges_e": {"Rh1": -0.86, "C2": -0.05, "C5": -0.05, "F8": -0.79, "P9": 2.37, "F10": -0.81, "F11": -0.81, "F12": -0.81, "P13": 2.37, "F14": -0.81, "F15": -0.79}, "work_function_eV": {"clean": 5.02, "with_it": 5.22}, "d_band_centre_of_the_bonded_atoms_when_clean_eV": -1.62, "largest_move_of_a_slab_atom_Å": 0.12, "wavenumbers_cm-1": "22 25 32 38 44 49 61 68 77 78 89 111 114 123 135 162 173 194 208 264 276 327 340 355 357 479 490 773 780 788 793 796 804 822 938 941 1013 1196 1333 1420 1622 3007 3010 3093 3117", "structure_Å": "Rh1 0.00 0.00 1.76; C2 2.32 2.23 3.69; H3 1.71 2.46 4.56; H4 2.19 2.87 2.81; C5 3.20 1.22 3.69; H6 3.81 0.99 2.81; H7 3.34 0.58 4.56; F8 -1.05 1.11 4.62; P9 -1.18 1.34 3.05; F10 -0.95 2.91 3.10; F11 -2.77 1.35 3.01; F12 2.41 -1.93 3.08; P13 0.86 -1.54 3.07; F14 0.27 -3.01 3.08; F15 0.76 -1.30 4.64; Al(s) 1.32 0.93 -0.07; Al(s) -1.30 -0.92 -0.04; Rh(s) 1.25 -1.73 -0.13; Rh(s) -1.21 1.75 -0.13"}}, "notes": ["Whatever has over nine atoms other than H is in a wider cell than the rest. Each energy is taken against its own cell's clean slab.", "In RPBE the top lies below the reactants or the products, so the barrier is only the rise to the higher of those."], "run_times": ["a search for a fragment's poses with the learned potential PET-MAD (127 atoms): 1,008 s on 16 vCPUs (AMD EPYC).", "a search for a step's saddles with the learned potential PET-MAD (127 atoms): 2,603 s on 16 vCPUs (AMD EPYC).", "rev-vdW-DF2 search for a saddle and its ends in our DFT code, with the learned potential PET-MAD choosing the steps, 2 runs (127 atoms): 366 to 2,793 s each on 16 vCPUs (AMD EPYC).", "rev-vdW-DF2 relaxation of a slab in our DFT code (112 atoms): 67 s on 16 vCPUs (AMD EPYC).", "rev-vdW-DF2 single point on a slab in our DFT code, with a search for lower electronic states, 3 runs (112 to 127 atoms): 44 to 1,084 s each on 16 vCPUs (AMD EPYC, Intel Xeon).", "r²SCAN+rVV10 single point on a slab in our DFT code, with a search for lower electronic states, 2 runs (112 to 127 atoms): 207 to 455 s each on 16 vCPUs (AMD EPYC, Intel Xeon).", "optB88-vdW single point on a slab in our DFT code, with a search for lower electronic states, 2 runs (112 to 127 atoms): 56 to 58 s each on 16 vCPUs (AMD EPYC).", "RPBE single point on a slab in our DFT code, with a search for lower electronic states, 2 runs (112 to 127 atoms): 45 to 166 s each on 16 vCPUs (AMD EPYC, Intel Xeon).", "searches for saddles and their ends with a learned potential, and not DFT (127 atoms): 27 s on one shared H100.", "rev-vdW-DF2 force constants of an adsorbate by finite differences in our DFT code, 3 runs (127 atoms): 744 to 1,779 s each on 16 vCPUs (AMD EPYC, Intel Xeon)."]}